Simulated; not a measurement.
{"formula": "BaVSi2O7", "space_group": "I4/m", "property": "phonon spectrum", "method": {"name": "harmonic phonons by finite displacements in r²SCAN+U", "program": "Our DFT code for the forces and phonopy 4.13 for the interpolation, with our own scripts for the force constants and sums", "known_error": "In our tests of r²SCAN, 11 of 136 crystals with a measured structure had an imaginary mode, and in 7 crystals whose lowest mode was at 20i to 73i cm⁻¹, VASP's lay within 9 cm⁻¹ of it."}, "notes": ["The force constants are from frozen waves at 4 distinct wavevectors, on a superlattice that is at least 14 Å across.", "The LO–TO splitting is from Born charges and ε∞ found by perturbation theory in our DFT code with PBEsol+U, on the crystal as relaxed in PBEsol+U, with a U of 2.4 eV on V, so the longitudinal modes and the highest frequency are less sure than the rest.", "The optical frequencies at Γ are without the shift of the longitudinal modes.", "The zone's boundary is listed only where a wave doubles the cell.", "The dispersion's lines are in the reciprocal axes of the conventional cell, and run from Γ up to the wave that doubles the primitive cell. A point with * is interpolated, which is least sure for the lowest branches, and can make a real mode imaginary. At ζ = 0 the longitudinal modes have their shift for that direction.", "A negative frequency is an imaginary one.", "Wavevectors q are in the reciprocal axes of the conventional cell.", "The remaining notes are on the crystal's structure and ground state.", "A real form can lie above another if it is made at high pressure or temperature. DFT can also misrank two forms, as r²SCAN puts rutile above anatase, and hcp Co above bcc.", "r²SCAN+U can choose the wrong magnetic order, or give one to a crystal that really has none.", "A U can give moments to a compound with one d electron that really has none, as it does the metal SrVO₃, and VO₂, whose ions really pair."], "caution": "Some of these results are doubtful; see the notes after them.", "values": {"has_imaginary_modes": true, "most_imaginary_frequency_cm-1": -31, "most_imaginary_at": "q = (1/2, 1/2, 0)", "highest_frequency_cm-1": 1172, "optical_frequencies_at_gamma_cm-1": [23, 23, 73, 81, 82, 82, 85, 86, 86, 100, 156, 170, 170, 183, 212, 212, 226, 238, 244, 244, 267, 267, 271, 289, 289, 310, 317, 368, 368, 386, 387, 389, 389, 409, 423, 423, 433, 435, 475, 475, 481, 507, 571, 583, 588, 588, 659, 659, 786, 902, 930, 930, 956, 958, 958, 979, 991, 1044, 1055, 1076, 1111, 1120, 1120], "highest_longitudinal_frequency_at_gamma_cm-1": 1172, "frequencies_at_zone_boundary_cm-1": {"q = (1/2, 1/2, 0)": [-31, 21, 49, 53, 70, 75, 80, 82, 92, 104, 117, 122, 135, 138, 163, 186, 195, 205, 207, 208, 228, 239, 239, 250, 252, 257, 268, 329, 336, 338, 349, 352, 370, 384, 384, 385, 388, 420, 444, 459, 473, 486, 505, 539, 540, 547, 556, 577, 605, 658, 665, 742, 931, 932, 949, 953, 958, 964, 989, 1001, 1035, 1056, 1076, 1130, 1139, 1149], "q = (0, 0, 1)": [23, 23, 51, 53, 53, 58, 99, 99, 100, 100, 114, 126, 149, 156, 156, 156, 190, 190, 192, 217, 217, 227, 237, 274, 274, 275, 294, 294, 310, 317, 372, 372, 381, 385, 393, 393, 415, 425, 426, 426, 429, 484, 491, 491, 508, 577, 577, 587, 592, 659, 659, 793, 902, 930, 930, 953, 953, 960, 1008, 1023, 1054, 1076, 1109, 1110, 1122, 1122], "q = (1/2, 0, 1/2)": [46, 47, 53, 64, 67, 70, 76, 82, 92, 111, 121, 127, 128, 148, 148, 170, 170, 181, 191, 221, 229, 248, 253, 257, 266, 273, 275, 292, 319, 344, 353, 368, 377, 382, 397, 400, 406, 410, 423, 449, 460, 479, 495, 499, 530, 560, 571, 590, 608, 640, 681, 770, 897, 932, 954, 956, 959, 966, 985, 1028, 1039, 1066, 1076, 1116, 1119, 1158]}, "dispersion_cm-1": {"(ζ, 0, 0)": {"ζ = 0": [0, 0, 0, 23, 23, 73, 81, 82, 85, 86, 86, 100, 113, 156, 170, 170, 183, 212, 213, 226, 238, 244, 244, 267, 267, 271, 289, 289, 310, 317, 368, 378, 386, 387, 389, 389, 409, 423, 433, 435, 449, 475, 481, 507, 508, 571, 583, 588, 588, 659, 682, 786, 902, 930, 956, 958, 958, 979, 983, 991, 1044, 1055, 1076, 1111, 1120, 1172], "ζ = 1/2*": [30, 45, 56, 57, 68, 76, 77, 81, 97, 109, 114, 128, 132, 149, 151, 169, 171, 184, 192, 218, 229, 246, 255, 258, 266, 267, 277, 292, 319, 346, 352, 369, 374, 384, 397, 399, 408, 409, 422, 449, 458, 480, 490, 514, 528, 559, 572, 588, 603, 640, 681, 771, 897, 932, 953, 956, 960, 960, 1006, 1011, 1042, 1063, 1076, 1116, 1119, 1160], "ζ = 1": [23, 23, 51, 53, 53, 58, 99, 99, 100, 100, 114, 126, 149, 156, 156, 156, 190, 190, 192, 217, 217, 227, 237, 274, 274, 275, 294, 294, 310, 317, 372, 372, 381, 385, 393, 393, 415, 425, 426, 426, 429, 484, 491, 491, 508, 577, 577, 587, 592, 659, 659, 793, 902, 930, 930, 953, 953, 960, 1008, 1023, 1054, 1076, 1109, 1110, 1122, 1122]}, "(ζ, ζ, 0)": {"ζ = 0": [0, 0, 0, 23, 23, 73, 81, 82, 85, 86, 86, 100, 113, 156, 170, 170, 183, 212, 213, 226, 238, 244, 244, 267, 267, 271, 289, 289, 310, 317, 368, 378, 386, 387, 389, 389, 409, 423, 433, 435, 449, 475, 481, 507, 508, 571, 583, 588, 588, 659, 682, 786, 902, 930, 956, 958, 958, 979, 983, 991, 1044, 1055, 1076, 1111, 1120, 1172], "ζ = 1/4*": [26, 29, 39, 60, 72, 73, 84, 90, 95, 100, 104, 129, 132, 133, 146, 156, 176, 193, 218, 226, 232, 236, 240, 247, 262, 271, 306, 314, 316, 326, 342, 357, 377, 382, 384, 403, 419, 425, 432, 443, 457, 477, 497, 514, 525, 556, 581, 586, 597, 657, 673, 765, 909, 931, 953, 958, 961, 970, 988, 997, 1040, 1055, 1075, 1119, 1127, 1165], "ζ = 11/24*": [-32, 22, 52, 53, 70, 75, 79, 82, 93, 104, 116, 121, 134, 138, 163, 184, 198, 200, 208, 211, 225, 236, 239, 248, 256, 262, 267, 330, 335, 337, 346, 354, 370, 380, 385, 389, 389, 420, 444, 458, 473, 486, 505, 537, 540, 546, 559, 578, 604, 658, 665, 743, 930, 932, 951, 953, 958, 964, 989, 1001, 1035, 1056, 1076, 1130, 1137, 1150], "ζ = 1/2": [-31, 21, 49, 53, 70, 75, 80, 82, 92, 104, 117, 122, 135, 138, 163, 186, 195, 205, 207, 208, 228, 239, 239, 250, 252, 257, 268, 329, 336, 338, 349, 352, 370, 384, 384, 385, 388, 420, 444, 459, 473, 486, 505, 539, 540, 547, 556, 577, 605, 658, 665, 742, 931, 932, 949, 953, 958, 964, 989, 1001, 1035, 1056, 1076, 1130, 1139, 1149]}, "(0, 0, ζ)": {"ζ = 0": [0, 0, 0, 23, 23, 73, 81, 82, 82, 86, 86, 100, 125, 156, 170, 170, 185, 212, 212, 226, 238, 244, 244, 267, 267, 277, 289, 289, 314, 317, 368, 368, 386, 387, 389, 389, 409, 423, 423, 433, 435, 475, 475, 481, 507, 583, 588, 588, 605, 659, 659, 786, 902, 930, 930, 956, 958, 958, 979, 1038, 1044, 1076, 1111, 1111, 1120, 1120], "ζ = 1/4*": [-9, -9, 28, 28, 29, 69, 81, 82, 82, 91, 91, 109, 125, 156, 169, 169, 186, 207, 207, 226, 238, 241, 241, 268, 268, 277, 291, 291, 314, 316, 369, 369, 385, 386, 389, 389, 409, 424, 424, 433, 434, 477, 477, 481, 507, 582, 587, 587, 605, 659, 659, 787, 902, 931, 931, 956, 957, 957, 982, 1037, 1045, 1076, 1110, 1111, 1121, 1121], "ζ = 1/2*": [6, 6, 38, 38, 49, 63, 87, 87, 87, 97, 97, 126, 127, 156, 166, 166, 189, 196, 196, 226, 233, 233, 239, 270, 270, 278, 293, 293, 314, 314, 370, 370, 384, 386, 391, 391, 410, 425, 425, 431, 433, 482, 482, 482, 508, 581, 583, 583, 602, 659, 659, 790, 902, 931, 931, 955, 955, 958, 991, 1034, 1048, 1076, 1110, 1110, 1121, 1121], "ζ = 1": [23, 23, 51, 53, 53, 58, 99, 99, 100, 100, 114, 126, 149, 156, 156, 156, 190, 190, 192, 217, 217, 227, 237, 274, 274, 275, 294, 294, 310, 317, 372, 372, 381, 385, 393, 393, 415, 425, 426, 426, 429, 484, 491, 491, 508, 577, 577, 587, 592, 659, 659, 793, 902, 930, 930, 953, 953, 960, 1008, 1023, 1054, 1076, 1109, 1110, 1122, 1122]}}, "density_of_states": {"bin_width_cm-1": 100, "percent_of_modes": [13, 14, 14, 13, 11, 8, 4, 2, 0, 10, 6, 5], "percent_imaginary": 0.2}, "mean_frequency_cm-1": null, "zero_point_energy_meV_per_atom": null, "vibrational_entropy_J_per_K_mol_atoms": null, "isochoric_heat_capacity_J_per_K_mol_atoms": null}, "structure": {"cell": {"a": 7.063, "c": 11.458}, "sites": [["Ba", "4d", 0, 0.5, 0.25], ["V", "4e", 0, 0, 0.1601], ["Si", "8h", 0.2586, 0.2918, 0], ["O", "4e", 0, 0, 0.3001], ["O", "8h", 0.2289, 0.5202, 0], ["O", "16i", 0.1623, 0.214, 0.1183]], "relaxed_in": "r²SCAN+U (U = 1 eV on V)", "starting_structure": "a calculated one from the Materials Project"}, "ground_state": {"method": "r²SCAN+U", "program": "our DFT code", "energy_above_hull_meV_per_atom": 10, "magnetic_order": "antiferromagnetic"}, "notes_on_the_results": {"notes": ["There are imaginary modes at 1 of the 4 wavevectors that were calculated. The lowest calculated mode is 31i cm⁻¹ at q = (1/2, 1/2, 0). It has 74% of its kinetic energy on O and 25% on Ba. O moves furthest. So the crystal would distort at 0 K, unless zero-point motion prevents it. Heat can make such a structure stable, which harmonic phonons can't show.", "The sums over the modes don't count as values, since they need every mode to be real. With every imaginary mode, which is 0.2% of all, taken as a real one of the same size, the sums over the zone give a mean frequency of 457 cm⁻¹, a zero-point energy of 84.9 meV per atom, and at 298 K an entropy of 19.6 and a heat capacity of 16.9 J/(K·mol of atoms). The lowest gap in the spectrum runs from 608 to 640 cm⁻¹.", "The forces are those of its calculated antiferromagnetic order at 0 K.", "The remaining notes are on the crystal's structure and ground state.", "The crystal lies 10 meV per atom above another structure of this formula, one from the Materials Project in space group Cmcm."]}, "run_times": {"this_property": ["Our DFT code, r²SCAN+U single point (22 atoms, 4×4×4 k-mesh, spin-polarised): 42 s on 4 vCPUs (AMD EPYC).", "Our DFT code, r²SCAN+U single point, 82 runs (spin-polarised): from 19 s (22 atoms, 4×4×4 k-mesh) to 80 s (44 atoms, 32 k-points) on 16 vCPUs (AMD EPYC), summing to 64 min.", "Our DFT code, PBEsol+U single point, 5 runs (22 atoms, spin-polarised): from 6 s (16 k-points, light settings) to 58 s (128 k-points) on 4 vCPUs (AMD EPYC), summing to 94 s.", "Our DFT code, PBEsol+U search for the lowest filling of the orbitals, 2 runs (22 atoms, 2×2×2 k-mesh, spin-polarised, light settings): 4 to 6 s each on 4 vCPUs (AMD EPYC).", "Our DFT code, PBEsol+U relaxation (22 atoms, 32 k-points, spin-polarised, 7 steps): 14 s on 16 vCPUs (AMD EPYC).", "Our DFT code, PBEsol+U single point with band energies, 2 runs (22 atoms, 128 k-points, spin-polarised): 24 s (bands at 31 k-points) and 27 s (bands at 53 k-points) on 16 vCPUs (AMD EPYC).", "Our DFT code, PBEsol+U DFPT permittivity and Born charges with their ground state (22 atoms, 4×4×4 k-mesh, 4×4×4 k-mesh for the field's response in a reduced basis, spin-polarised): 3.1 min on 16 vCPUs (AMD EPYC).", "phonopy, phonon spectrum and thermal properties from given force constants (22 atoms): 20 s on 4 vCPUs (Intel Xeon).", "phonopy, phonon density of states from given force constants (22 atoms): 8 s on 4 vCPUs (Intel Xeon).", "phonopy, phonon dispersion from given force constants (22 atoms): 2 s on 4 vCPUs (Intel Xeon).", "Together these used 18 vCPU-hours."]}}